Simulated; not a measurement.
{"formula": "Cs2Ce2HfS6", "space_group": "C2/m", "property": "magnetic ground state among collinear orders", "method": {"name": "r²SCAN+rVV10", "program": "dft", "known_error": "On compounds of Ce, Yb and the actinides in our tests, it told rightly whether a magnet has a net moment or is an antiferromagnet in 29 of 41, and gave moments to 30 of 43 that have no magnetic order. Its competing phases and elements may have used any of our builds. Put on one zero, their energies agreed within 0.13 meV per atom in nine of ten, but about one magnetic run in fifty ended in another state."}, "notes": ["The moments are spins alone, and a site's is that within a sphere whose radius is about 0.4 of its atom's shortest bond.", "The values with spin–orbit coupling rest on a further run, with no atom moved and the spins started along c. All the others leave it out. A small change in Ce's spin doesn't show that the coupling matters little.", "r²SCAN leaves the 4f electron of trivalent Ce at the Fermi level, which can make an insulator a metal. A partly filled 4f shell has several states in r²SCAN, and a calculation can end in one that is up to 0.1 eV per atom above the lowest.", "Beside the open 4f shell of trivalent Ce, Eu or Yb, the gap in r²SCAN+rVV10 usually opens at the 4f levels, and was 4 to 8 times too narrow in our tests on five oxides.", "The moment on Ce is the spin alone, without the orbital moment, which opposes the spin and is usually larger."], "caution": "Some of these results are doubtful; see the notes after them.", "values": {"magnetic_order": "ferromagnetic", "kind_of_order_is_decided_in_this_method": false, "net_moment_μB_per_formula_unit": 2.0, "magnetisation_T": 0.067, "site_moments_μB": {"Ce": 0.99}, "with_spin_orbit": {"sizes_of_spin_moments_μB": {"Ce": 0.98}, "net_spin_moment_μB_per_formula_unit": 1.98}, "without_it_on_the_same_k_points": {"sizes_of_spin_moments_μB": {"Ce": 0.99}, "net_spin_moment_μB_per_formula_unit": 2.0}, "list_of_orders": [{"order": "spins opposed in all of the Ce–Ce pairs at 3.96 Å, all at 4.09 Å and all at 8.47 Å", "energy_meV_per_magnetic_atom": -179}, {"order": "spins opposed in all of the Ce–Ce pairs at 3.96 Å, all at 4.09 Å and none at 8.47 Å", "energy_meV_per_magnetic_atom": -179}, {"order": "spins opposed in none of the Ce–Ce pairs at 3.96 Å, half at 4.09 Å and none at 8.47 Å", "energy_meV_per_magnetic_atom": -179}, {"order": "spins opposed in none of the Ce–Ce pairs at 3.96 Å, half at 4.09 Å and all at 8.47 Å", "energy_meV_per_magnetic_atom": -179}, {"order": "parallel spins", "energy_meV_per_magnetic_atom": 0}]}, "structure": {"cell": {"a": 7.063, "b": 12.087, "c": 8.477, "beta": 106.6}, "sites": [["Cs", "4g", 0, 0.1717, 0], ["Ce", "4h", 0, 0.3338, 0.5], ["Hf", "2c", 0, 0, 0.5], ["S", "4i", 0.2396, 0, 0.3214], ["S", "8j", 0.2141, 0.1523, 0.6792]], "relaxed_in": "r²SCAN+rVV10", "starting_structure": "a calculated one from the Alexandria database"}, "ground_state": {"method": "r²SCAN+rVV10", "program": "dft", "energy_above_hull_meV_per_atom": 32}, "notes_on_the_results": {"notes": ["A run with spin–orbit coupling can settle in several states, so it was started both afresh and from the saved density of a run without the coupling. The start from the density gives the values with the coupling, since it ended 69 meV per Ce atom below the fresh start, which had a gap of 0.59 eV. These starts can't rule out a still lower state. Each run that read the density was on the DFT code, and its time includes a repeat of the run that saved it.", "By their coarse meshes of k-points, the list's energies can be several meV off.", "The magnetic order is undecided, since the lowest states are too close to rank with confidence. One of them has opposed spins and no net moment, and the values are for another.", "This is the lowest state found from 13 collinear starts. The list's distances and energies, per Ce, are from rougher runs with fewer k-points, on the structure relaxed from parallel spins. With the two compared states relaxed and with the full k-points, the best other state (spins opposed in all of the pairs at 3.96 Å, all at 4.09 Å and none at 8.47 Å) lies within 0.1 meV per Ce of it. The list leaves out further states, from −179 up.", "The rougher runs and the final ones disagree by far more than their k-points explain, so they probably reached different fillings of the orbitals. So the differences from parallel spins in the list aren't couplings of the spins, and the order is in doubt.", "Two rougher runs on one structure, from the same starting spins, ended 33 meV per atom apart, probably in different states of the electrons, so the differences between the crystal's magnetic orders are in doubt."]}}